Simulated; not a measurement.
{"formula": "CaS", "space_group": "Fm-3m", "property": "the cohesive energy", "method": {"name": "diffusion Monte Carlo on cohesion, starting from the crystal as relaxed in r²SCAN", "program": "QMCPACK 4.4.0; Quantum ESPRESSO 7.5", "as_run": ["QMCPACK calculated the energy by diffusion Monte Carlo, with the nodes of LDA's orbitals, for the structure that r²SCAN relaxed, and moved no atom."], "by_quantity": ["cohesive energy: diffusion Monte Carlo"], "in_general": "Fixed-node diffusion Monte Carlo on LDA's orbitals with ccECP pseudopotentials, extrapolated from two supercells and two time steps, without vibrations or spin–orbit coupling. In our tests this set-up missed twelve simple crystals' measurements without zero-point energy (Goldzak et al., 2022) by 0.05 eV per atom on average and 0.12 at most. r²SCAN's average was 0.06. This set-up missed some compounds of Ti or later groups' metals by up to 0.8. Quantum ESPRESSO gives the crystal's orbitals and size corrections, and QMCPACK its energy. The free atoms are QMCPACK's on PySCF's orbitals, or PySCF's alone for H, Li, Be, Na and Mg. Our own scripts extrapolate the energies.", "caveats": ["The error is that of the walks' statistics and of the extrapolation from two supercells to an endless crystal, with an allowance for the fixed nodes and the pseudopotentials. That allowance, 0.06 eV per atom, mostly cancels between two forms of one formula. But a run scatters by about 0.02, or about its statistical error where that is larger, and such scatter doesn't cancel."]}, "notes": ["QMCPACK calculated the energy by diffusion Monte Carlo, with the nodes of LDA's orbitals, for the structure that r²SCAN relaxed, and moved no atom.", "The error is that of the walks' statistics and of the extrapolation from two supercells to an endless crystal, with an allowance for the fixed nodes and the pseudopotentials. That allowance, 0.06 eV per atom, mostly cancels between two forms of one formula. But a run scatters by about 0.02, or about its statistical error where that is larger, and such scatter doesn't cancel. The statistical error is a chosen aim, which longer walks would lower."], "values": {"cohesive_energy_by_diffusion_Monte_Carlo_in_eV_per_atom": 4.8, "correction_by_diffusion_Monte_Carlo_to_the_cohesive_energy_in_eV_per_atom": -0.18}, "structure": {"cell": {"a": 5.696}, "sites": [["Ca", "4a", 0, 0, 0], ["S", "4b", 0.5, 0.5, 0.5]], "relaxed_in": "r²SCAN", "starting_structure": "a measured one from the Crystallography Open Database"}, "notes_on_the_results": {"notes": ["Cohesive energy by diffusion Monte Carlo: 4.80 ± 0.08 eV per atom, from free atoms with the same pseudopotentials, without zero-point motion.", "r²SCAN itself gives 4.98 eV per atom, so the correction by diffusion Monte Carlo is −0.18 ± 0.08.", "The walks were in supercells of 8 and 32 atoms at a time step of 0.025 Ha⁻¹, and in the smaller at 0.05 too. Their cohesive energies were first corrected in LDA, by −0.077 and −0.013 eV per atom for their k-points, and by −0.792 and −0.198 for their size, after Kwee, Zhang and Krakauer (2008). The extrapolation to an endless crystal then changes the larger's by +0.032, and that to no time step by −0.038. The walks' statistics alone give an error of 0.020."], "on_the_method": {"uncertainty_of_the_calculation": {"cohesive energy": "0.08 eV per atom"}}}, "run_times": {"this_calculation": ["Quantum ESPRESSO, LDA ground states without and with the KZK finite-size correction (2 atoms, 288 k-points, 350 Ry cutoff): 47 s on 16 vCPUs (AMD EPYC)."]}}